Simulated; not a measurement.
{"formula": "C8H7N3S2", "space_group": "P2_12_12_1", "property": "effective masses", "method": {"name": "r²SCAN+rVV10 without spin–orbit coupling or phonons, as the bare bands' conductivity masses, averaged over each edge's carriers at 300 K", "program": "The DFT code and BoltzTraP2 26.3.1"}, "notes": ["A carrier's mass is the harmonic mean over directions.", "The distance to the next band is the least at one k-point, among the states within 0.1 eV of the edge.", "Coordinates of k are in the reciprocal axes of the conventional cell.", "The remaining notes are on the crystal's structure and ground state.", "In a crystal of molecules, the gap in r²SCAN+rVV10 was typically 35 to 45% narrower than by G₀W₀ in our tests."], "caution": "Some of these results are doubtful; see the notes after them.", "structure": {"cell": {"a": 4.408, "b": 8.63, "c": 21.985}, "sites": [["C", "4a", 0.0073, 0.0442, 0.3589], ["C", "4a", 0.0432, 0.8268, 0.1372], ["C", "4a", 0.0672, 0.9505, 0.9519], ["C", "4a", 0.0922, 0.1876, 0.3849], ["C", "4a", 0.1315, 0.9054, 0.3785], ["C", "4a", 0.1537, 0.0937, 0.9255], ["C", "4a", 0.1705, 0.3263, 0.7108], ["C", "4a", 0.1909, 0.8143, 0.9318], ["H", "4a", 0.0997, 0.4509, 0.512], ["H", "4a", 0.0652, 0.7975, 0.3571], ["H", "4a", 0.156, 0.7192, 0.5258], ["H", "4a", 0.0408, 0.3244, 0.9214], ["H", "4a", 0.1183, 0.7045, 0.9508], ["H", "4a", 0.1623, 0.0905, 0.7016], ["H", "4a", 0.2283, 0.5592, 0.7057], ["N", "4a", 0.0304, 0.2274, 0.9473], ["N", "4a", 0.2051, 0.5444, 0.1874], ["N", "4a", 0.2446, 0.8094, 0.1845], ["S", "4a", 0.0203, 0.5049, 0.3892], ["S", "4a", 0.0756, 0.8313, 0.7309]], "relaxed_in": "r²SCAN+rVV10", "starting_structure": "a measured one from the Crystallography Open Database"}, "values": {"electron_mass_mₑ": 3.3, "electron_masses_by_direction_mₑ": {"along c": 2.1, "along b": 3.4, "along a": 8.4}, "electron_density_of_states_mass_mₑ": 5.2, "effective_density_of_conduction_states_at_300_K_per_cm3": 3e+20, "conduction_bottom_at": "near k = (0.21, 0, 0)", "distance_to_the_next_conduction_band_eV": 0.0, "hole_mass_mₑ": 4.2, "hole_masses_by_direction_mₑ": {"along b": 2.4, "along a": 5.6, "along c": 8.7}, "hole_density_of_states_mass_mₑ": 5.9, "effective_density_of_valence_states_at_300_K_per_cm3": 3.6e+20, "valence_top_at": "near k = (0.32, 0, 0)", "distance_to_the_next_valence_band_eV": 0.0}, "ground_state": {"method": "r²SCAN+rVV10", "program": "dft", "energy_above_hull_meV_per_atom": 125, "magnetic_order": "none"}, "notes_on_the_results": {"notes": ["A check of the slopes at some points suggests that the interpolation makes the electrons about 7% too light."], "on_the_method": {"known_error": "We have no test on crystals of molecules or on bands as narrow as its electrons' and holes', whose masses depend strongly on the functional, and whose real carriers often hop as small polarons."}}, "run_times": {"this_property": ["r²SCAN+rVV10 single point with band energies, 7 runs (80 atoms, 18 k-points): from 24 s (bands at 1 k-point) to 6.6 min (bands at 320 k-points) on 16 vCPUs (Intel Xeon), summing to 19 min.", "BoltzTraP2, band interpolation and Boltzmann transport (80 atoms, 12 bands, 459 irreducible k-points): 10 s on 4 vCPUs (AMD EPYC).", "Together these used 5.0 vCPU-hours."]}}